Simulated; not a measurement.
{"formula": "C4H8N2O6U", "space_group": "C2/c", "property": "large polarons", "method": {"name": "r²SCAN+rVV10, by Fröhlich's model and Feynman's solution of it, from the band masses, the Born charges and the vibrations at Γ, with the response to a field in r²SCAN", "program": "dft", "known_error": "In our tests on six simple semiconductors and halides, the electrons' coupling lay within 20% of the value that follows from measurements in five (listed by Devreese, arXiv:cond-mat/0004497) and was half of it in CuCl (whose measured phonon we took from memory), and holes, edges of d or f bands and compounds of Pb, Bi or Po weren't tested."}, "notes": ["Spin–orbit coupling is left out. Where an edge is made of the levels of U, other than s levels, it can change that carrier's mass severalfold, and the other values change with the mass.", "Masses are in electron masses, at the polar phonons' energy from each band edge, and α is the Fröhlich coupling. The model leaves out short-range forces, which can trap a carrier whatever its α.", "Here k is in the reciprocal vectors of the cell that is given.", "The remaining notes are on the crystal's structure and ground state.", "The gap in r²SCAN+rVV10 is typically 20 to 30% too narrow, by our tests.", "With spin–orbit coupling a gap in r²SCAN+rVV10 is usually too narrow, so it needn't be nearer the real one than the gap without."], "structure": {"cell": {"a": 12.779, "b": 7.357, "c": 8.92, "beta": 103.95}, "sites": [["N", "8f", 0.2018, 0.0314, 0.3039], ["H", "8f", 0.0961, 0.5447, 0.1735], ["H", "8f", 0.1006, 0.3555, 0.2988], ["H", "8f", 0.1225, 0.4225, 0.8762], ["H", "8f", 0.241, 0.0939, 0.4037], ["U", "4a", 0, 0, 0], ["C", "8f", 0.1362, 0.4875, 0.2852], ["C", "8f", 0.2461, 0.0336, 0.6975], ["O", "8f", 0.0384, 0.2332, 1.0065], ["O", "8f", 0.0935, 0.0208, 0.2826], ["O", "8f", 0.1849, 0.1098, 0.5799]], "relaxed_in": "r²SCAN+rVV10", "starting_structure": "a measured one from the Crystallography Open Database"}, "values": {"electron_frohlich_coupling": 16.0, "electron_polaron_binding_meV": null, "electron_polaron_mass_m_e": null, "hole_frohlich_coupling": 7.16, "hole_polaron_binding_meV": null, "hole_polaron_mass_m_e": null, "mean_longitudinal_polar_phonon_meV": 44}, "ground_state": {"method": "r²SCAN+rVV10", "program": "dft", "energy_above_hull_meV_per_atom": 283, "magnetic_order": "none"}, "notes_on_the_results": {"notes": ["ε∞ is 3.16 and ε₀ is 5.95, and 1/ε∞ − 1/ε₀, as a mean over directions, is 0.143. The longitudinal polar modes that screen most lie between 16 and 127 meV. One mean stands for them only roughly.", "Electrons, at the zone-boundary point k = (1, 0, 0): the conductivity mass is 27, and α uses ⟨√m⟩² = 37. Summed over the polar modes, α is 16.00, and with a mean phonon of 43 meV the length √(ħ/2mω) is 1.5 Å. The polaron is bound by 1290 meV, and its mass is 63000. With the band's anisotropy, the coupling adds to the polaron's mass, to first order, as α = 26.24 would in a round band. By direction and band, the masses run from about 7.3 to 160 or more, so one mass stands for them only roughly. The polaron's binding and mass count as no value, since so strongly coupled a carrier may well trap itself and hop, which a large polaron's model doesn't describe. Many carriers would lie further from the edge than the band was followed, so the conductivity mass and the polaron's mass are rough.", "Holes, at the zone-boundary point k = (1, 0, 0): the conductivity mass is 8.0, and α uses ⟨√m⟩² = 7.0. Summed over the polar modes, α is 7.16, and with a mean phonon of 43 meV the length √(ħ/2mω) is 3.5 Å. The polaron is bound by 362 meV, and its mass is 180. With the band's anisotropy, the coupling adds to the polaron's mass, to first order, as α = 8.83 would in a round band. By direction and band, the masses run from about 3.1 to 19 or more, so one mass stands for them only roughly. The polaron's binding and mass count as no value, since so strongly coupled a carrier may well trap itself and hop, which a large polaron's model doesn't describe. Many carriers would lie further from the edge than the band was followed, so the conductivity mass and the polaron's mass are rough.", "Each band within 0.12 eV of an edge is calculated out to 0.4 Å⁻¹ from it, and interpolated smoothly between the calculated directions. The conductivity mass is from the carriers' mean squared speed in those bands, by Boltzmann's weights. Their kT is set to two fifths of the phonons' energy, so that a parabolic band's current would be carried at that energy.", "For the coupling and the range of masses, a band is taken as a parabola in each direction, which understates α and the polaron's mass where it flattens further out. Where it doesn't reach the phonons' energy, the parabola is fitted where it comes nearest to that, and is rough. In the coupling, a split-off band counts by its Boltzmann factor at 300 K, or is left out if it's over 0.04 eV away and flat in some direction. A polaron's mass is the conductivity mass times the factor that Feynman's whole solution gives for the ellipsoid that best fits its band."]}, "run_times": {"this_property": ["r²SCAN+rVV10 finite-difference Γ-point phonons with their ground state (42 atoms, 45 k-points): 1.9 h on 16 vCPUs (Intel Xeon).", "r²SCAN DFPT permittivity and Born charges with their ground state (42 atoms, 45 k-points, 96-point k-mesh for the field's response in a reduced basis): 12 min on 16 vCPUs (Intel Xeon).", "r²SCAN+rVV10 single point with band energies (42 atoms, 3×3×3 k-mesh, bands at 98 k-points): 33 s on 16 vCPUs (Intel Xeon).", "Together these used 34 vCPU-hours."]}}